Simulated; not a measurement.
{"formula": "ZnFeGaO4", "space_group": "Imma", "property": "magnetic ground state among collinear orders", "method": {"name": "r²SCAN+U (U = 2.5 eV on Fe)", "program": "dft", "known_error": "On oxides and halides with a U in our tests, it told rightly whether a magnet has a net moment or is an antiferromagnet in 158 of 184, missed measured ordered moments by 0.3 μB on average, and gave an order to 10 of 11 that really have none. Its competing phases and elements may have used one too. Put on one zero, their energies agreed within 0.13 meV per atom in nine of ten, but about one magnetic run in fifty ended in another state."}, "notes": ["The moments are spins alone, and a site's is that within a sphere whose radius is about 0.4 of its atom's shortest bond.", "A label such as O1 counts that element's sites, in the structure's order.", "In our tests on oxides, the gap in r²SCAN with a U missed measured ones by 0.5 eV on average, and was about as often too wide as too narrow."], "caution": "Some of these results are doubtful; see the notes after them.", "structure": {"cell": {"a": 5.922, "b": 5.934, "c": 8.411}, "sites": [["Zn", "4e", 0, 0.25, 0.6242], ["Fe", "4a", 0, 0, 0], ["Ga", "4c", 0.25, 0.25, 0.25], ["O", "8h", 0, 0.0244, 0.2414], ["O", "8i", 0.2315, 0.25, 0.0135]], "relaxed_in": "r²SCAN+U (U = 2.5 eV on Fe)", "starting_structure": "a calculated one from the Materials Project"}, "values": {"magnetic_order": "antiferromagnetic", "kind_of_order_is_decided_in_this_method": true, "net_moment_μB_per_formula_unit": 0.0, "site_moments_μB": {"Fe": [4.02, -4.02], "O1": [0.09, -0.09], "O2": [0.19, -0.19]}, "list_of_orders": [{"order": "the ground state's order (spins opposed in none of the Fe–Fe pairs at 2.97 Å, all at 5.14 Å and 2/3 at 5.93 Å)", "energy_meV_per_magnetic_atom": -11.4}, {"order": "spins opposed in none of the Fe–Fe pairs at 2.97 Å, half at 5.14 Å and half at 5.93 Å", "energy_meV_per_magnetic_atom": -8.8}, {"order": "spins opposed in half of the Fe–Fe pairs at 2.97 Å, half at 5.14 Å and 2/3 at 5.93 Å", "energy_meV_per_magnetic_atom": -7.7}, {"order": "spins opposed in half of the Fe–Fe pairs at 2.97 Å, half at 5.14 Å and half at 5.93 Å", "energy_meV_per_magnetic_atom": -5.6}, {"order": "spins opposed in all of the Fe–Fe pairs at 2.97 Å, none at 5.14 Å and 2/3 at 5.93 Å", "energy_meV_per_magnetic_atom": -3.6}, {"order": "parallel spins", "energy_meV_per_magnetic_atom": 0}]}, "ground_state": {"method": "r²SCAN+U", "program": "dft", "energy_above_hull_meV_per_atom": 7}, "notes_on_the_results": {"notes": ["By their coarse meshes of k-points, the list's energies can be several meV off.", "Spins are parallel out to 2.97 Å, and opposed in all of the Fe–Fe pairs at 5.14 Å and in 2/3 at 5.93 Å. The spins form alternating (001) layers, 4.2 Å apart.", "This is the lowest state found from nine collinear starts. The list's distances and energies, per Fe, are from rougher runs with fewer k-points, on the structure relaxed from parallel spins. With the full k-points, and relaxed only where that promised a gain, this state lies 11.4 meV per Fe below parallel spins. Relaxing this order promised next to no gain, so its structure is the one to which the parallel start relaxed. The list leaves out further states, from +0.2 up."]}}